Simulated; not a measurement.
{"fragment": "SiC", "formula": "SiC", "face": "CsCl-type RuSi(110)", "about": "Part of a survey of atoms and small clusters of C, B, Si and P, some with N or O, which a precursor or co-reactant might leave in the thermal atomic layer deposition of RuSi on itself. The slab was cut from the crystal at rev-vdW-DF2's lattice (a = 2.931 Å), and is 6.3 Å thick, with its lowest 50% of atoms held and Ru and Si outermost. In rev-vdW-DF2 it had the lowest surface energy of 8 endings of 5 low-index faces that aren't polar, each in its smallest cell, at chemical potentials midway between those of the film's equilibria with its two neighbouring solids. In rev-vdW-DF2's tests of this slab with Cl, CO and an adatom, a finer k-mesh than the energies' moved an energy of adsorption by up to 0.03 eV (1.5%), a wider cell (where the site was the same) by 0.02 eV (1.1%), and more held layers by 0.04 eV (2.2%), where the percentages are of those energies' mean size. The film is taken to be this form of the crystal, though it may grow in another, or be amorphous.", "method": "Plane-wave PAW DFT. rev-vdW-DF2 made the structures and vibrations, from starts that learned potentials proposed, and r²SCAN+rVV10, optB88-vdW and RPBE are single points on those structures. optB88-vdW is close kin to rev-vdW-DF2, so their agreement shows little, and RPBE has no dispersion, so it binds large fragments too weakly. A star marks what is adsorbed. Each fragment is alone in its cell on a clean face, where a film that grows is crowded and rough. Energies are electronic, with no zero-point energy unless they say so. The slab is Ru32Si32, with its lowest 32 atoms held, in a cell of 0.97 nm² by 22.5 Å, with a dipole correction. Its k-mesh is 2×2 shifted for structures and 3×3 for energies, which are extrapolated from a Gaussian smearing of 0.2 eV. Each energy had a search for lower electronic states. rev-vdW-DF2's also tested for a magnet, and the other methods have spin only where it found one. Free molecules and solids were relaxed in rev-vdW-DF2 too, in cells and meshes of their own, and each method has one cutoff for them and the slab. Atoms count as bonded within 1.22 times the sum of their covalent radii plus 0.1 Å, and hollows of different stacking aren't told apart. Wavenumbers are with the slab held still, so by the reduced mass the stretch of a bond to one of its atoms is too low, by up to about half where that atom is much the lighter.", "search": "The learned potential PET-MAD relaxed 40 starts, which were made by docking it at random sites. It then tried 16 changes to the lowest. Another learned potential relaxed 48 more starts. DFT relaxed 3 of the proposed structures.", "known_errors": ["Against 9 binding energies of H, O and small molecules on Ru, Rh and Ir, derived from measurements, the mean absolute error was 0.33 eV (29% of the mean size) in rev-vdW-DF2, 0.49 (43%) in r²SCAN+rVV10, 0.33 (29%) in optB88-vdW and 0.29 (25%) in RPBE. In rev-vdW-DF2, all of them were too strong. RPBE's error is mostly that of NH₃ and two alkanes, which it binds too weakly or not at all. In rev-vdW-DF2, 7 differences between them of over 0.2 eV (0.61 on average) were 25% off, and 100% had the right sign. So rev-vdW-DF2 missed our pass mark (0.2 eV and 25%, with differences under 50% off and 85% right in sign). Trends between faces are barely tested. No measured case had a halogen, a precursor or a large ligand, or was on Mo or a compound.", "No measured case had B, Si, P, a bare cluster or a C–C scission, and the error in an energy of formation grows with each atom.", "A random 75 early fragments were searched again, about three times as hard and from another seed. In rev-vdW-DF2 that found a state over 0.1 eV lower (3% of a mean formation energy) in 6 of them, by at most 0.8 eV. The larger ones among them had had about 50 to 65 starts on PET-MAD, where later ones have 112."], "formation_energy_eV": {"reaction": "CH4(g) + SiH4(g) → SiC* + 4 H2(g)", "rev-vdW-DF2": 1.86, "r²SCAN+rVV10": 2.21, "optB88-vdW": 1.94, "RPBE": 2.56, "range": "0.70 eV, 33% of their mean size (0.35 eV without RPBE)", "signs": "agree"}, "in_rev-vdW-DF2": {"bonded": "C to 2 Ru and 1 Si; Si to 2 Ru and 1 Si", "bonds_to_the_slab_Å": {"C1–Si(s)": [1.8], "C1–Ru(s)": [2.13, 2.13], "Si2–Si(s)": [2.64], "Si2–Ru(s)": [2.7, 2.7]}, "own_bonds_Å": {"C1–Si2": 1.8}, "bader_charge_e": -0.98, "bader_charges_e": {"C1": -1.88, "Si2": 0.9}, "work_function_eV": {"clean": 5.14, "with_it": 5.16}, "d_band_centre_of_the_bonded_atoms_when_clean_eV": -1.33, "largest_move_of_a_slab_atom_Å": 0.35, "wavenumbers_cm-1": "94 174 328 355 437 987", "poses_and_their_eV_above_it_on_the_structures_mesh": [["C to 2 Ru and 1 Si; Si to 2 Ru and 1 Si", 0.0], ["C to 2 Ru and 1 Si; Si to 1 Ru and 2 Si", 0.39], ["C to 2 Ru and 2 Si; Si to 2 Ru and 1 Si", 0.57]], "structure_Å": "C1 0.00 0.00 1.10; Si2 -1.21 0.86 2.12; Si(s) 1.24 -0.88 0.13; Ru(s) -1.65 -0.60 -0.11; Ru(s) 0.02 1.75 -0.11; Si(s) -2.52 1.79 0.02"}, "run_times": ["a search for a fragment's poses with the learned potential PET-MAD (66 atoms): 80 s on 16 vCPUs (AMD EPYC).", "relaxations with a learned potential, and not DFT (66 atoms): 5 s on one shared H100.", "rev-vdW-DF2 relaxation of a slab, 4 runs (64 to 66 atoms): 22 to 105 s each on 16 vCPUs (AMD EPYC, Intel Xeon).", "rev-vdW-DF2 single point on a slab, with a search for lower electronic states, 3 runs (64 to 66 atoms): 13 to 150 s each on 16 vCPUs (AMD EPYC).", "r²SCAN+rVV10 single point on a slab, with a search for lower electronic states, 2 runs (64 to 66 atoms): 57 to 112 s each on 16 vCPUs (AMD EPYC).", "optB88-vdW single point on a slab, with a search for lower electronic states, 2 runs (64 to 66 atoms): 25 to 41 s each on 16 vCPUs (AMD EPYC).", "RPBE single point on a slab, with a search for lower electronic states, 2 runs (64 to 66 atoms): 15 to 35 s each on 16 vCPUs (AMD EPYC, Intel Xeon).", "rev-vdW-DF2 force constants of an adsorbate by finite differences in the DFT code (66 atoms): 105 s on 16 vCPUs (AMD EPYC)."]}